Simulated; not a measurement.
{"formula": "Ti8MnCu3", "space_group": "P4/mmm", "property": "electric field gradients and quadrupole couplings", "method": {"name": "r²SCAN", "program": "dft", "known_error": "In our tests on 74 crystals, none a known magnet or with a U, 83 quadrupole couplings lay typically 10% from the measured ones, but small ones can be far off, and in four salts with nearly degenerate d orbitals Fe's Mössbauer splittings were mostly 1.6 to 3 times too large."}, "notes": ["The gradients are for atoms at rest. Vzz is the tensor's principal value of largest size. A coupling is the size of eQVzz/h, for the isotope's tabulated quadrupole moment Q (Stone, IAEA, INDC(NDS)-0833, 2021). A site's number counts its element's sites in the structure's order.", "The gradients are those of the magnetic state, whose order, uneven filling of the orbitals or slight distortion can give a site a gradient or an asymmetry that the structure's symmetry forbids. Where it makes a site's atoms differ, the largest is given. An NQR line leaves out the hyperfine field of that order, which would split it.", "The remaining notes are on the crystal's structure and ground state.", "r²SCAN can give a metal moments that are too large, or that the real one lacks, and can choose the wrong order."], "caution": "Some of these results are doubtful; see the notes after them.", "values": {"sites": {"Ti1": {"Vzz_1e21_V_per_m2": 0.23, "asymmetry": 0.0, "isotope": "49Ti", "quadrupole_coupling_size_MHz": 1.4, "highest_NQR_line_MHz": 0.3}, "Ti2": {"Vzz_1e21_V_per_m2": -0.15, "asymmetry": 0.0, "isotope": "49Ti", "quadrupole_coupling_size_MHz": 0.898, "highest_NQR_line_MHz": 0.192}, "Ti3": {"Vzz_1e21_V_per_m2": -0.58, "asymmetry": 0.0, "isotope": "49Ti", "quadrupole_coupling_size_MHz": 3.46, "highest_NQR_line_MHz": 0.741}, "Ti4": {"Vzz_1e21_V_per_m2": -0.16, "asymmetry": 0.0, "isotope": "49Ti", "quadrupole_coupling_size_MHz": 0.966, "highest_NQR_line_MHz": 0.207}, "Mn": {"Vzz_1e21_V_per_m2": -0.06, "asymmetry": 0.0, "isotope": "55Mn", "quadrupole_coupling_size_MHz": 0.49, "highest_NQR_line_MHz": 0.147}, "Cu1": {"Vzz_1e21_V_per_m2": -3.95, "asymmetry": 0.0, "Vzz_axis": "along c", "isotope": "63Cu", "quadrupole_coupling_size_MHz": 21.0, "highest_NQR_line_MHz": 10.5}, "Cu2": {"Vzz_1e21_V_per_m2": -3.75, "asymmetry": 0.0, "Vzz_axis": "along c", "isotope": "63Cu", "quadrupole_coupling_size_MHz": 19.9, "highest_NQR_line_MHz": 9.97}}}, "structure": {"cell": {"a": 2.909, "c": 21.93}, "sites": [["Ti", "2g", 0, 0, 0.1761], ["Ti", "2g", 0, 0, 0.3341], ["Ti", "2h", 0.5, 0.5, 0.0858], ["Ti", "2h", 0.5, 0.5, 0.4209], ["Mn", "1a", 0, 0, 0], ["Cu", "1b", 0, 0, 0.5], ["Cu", "2h", 0.5, 0.5, 0.2552]], "relaxed_in": "r²SCAN", "starting_structure": "a calculated one, made by putting other elements into a structure from the Materials Project or the Crystallography Open Database and relaxing it with the learned potential PET-OMat"}, "ground_state": {"method": "r²SCAN", "program": "dft", "energy_above_hull_meV_per_atom": 20, "magnetic_order": "ferrimagnetic", "kind_of_order_is_decided_in_this_method": false}, "notes_on_the_results": {"notes": ["By Löwdin's projections, Cu1's d orbitals hold 9.67 electrons, and dxy + dx²−y² − (dxz + dyz)/2 − dz² is −0.02, with z along the axis of Vzz; Cu2's d orbitals hold 9.67 electrons, and dxy + dx²−y² − (dxz + dyz)/2 − dz² is −0.01, with z along the axis of Vzz. These counts move charge from anions to cations, so they compare only between sites with like neighbours, and to about 0.03 electron. A positive imbalance makes Vzz more positive, but uneven p orbitals, which aren't counted, often outweigh it.", "At Ti1, Ti2, Ti3, Ti4 and Mn, a coarser mesh of k-points may change the gradient by up to a quarter, or by 0.04 × 10²¹ V/m² where it is small.", "The remaining notes are on the crystal's structure and ground state.", "The magnetic order is undecided, since the lowest states are too close to rank with confidence."]}, "run_times": {"this_property": ["r²SCAN single point with electric field gradients, 2 runs (12 atoms, spin-polarised): 41 s (576 k-points) and 77 s (968 k-points) on 16 vCPUs (AMD EPYC).", "r²SCAN single point (12 atoms, 576 k-points, spin-polarised): 50 s on 16 vCPUs (AMD EPYC).", "Together these used 45 vCPU-minutes."]}}